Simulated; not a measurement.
{"formula": "La2RhGa12", "space_group": "P4/nbm", "property": "plasma frequency and Fermi velocity", "method": {"name": "r²SCAN", "program": "The DFT code and BoltzTraP2 26.3.1", "known_error": "In our tests on 28 metals, its plasma frequencies missed the measured ones by 13% in the median and were mostly too high, most of all in the magnets Fe and FeSn, at 1.7 and 2.6 times the measured."}, "notes": ["The sums over the Fermi surface are at 300 K, without spin–orbit coupling. The plasma frequency is Drude's, unscreened. All electrons are taken to have one mean free path λ, which isn't calculated. Correlations that make electrons heavier are left out."], "caution": "Some of these results are doubtful; see the notes after them.", "structure": {"origin_choice": 2, "cell": {"a": 6.096, "c": 15.699}, "sites": [["La", "4h", 0.75, 0.25, 0.2432], ["Rh", "2c", 0.75, 0.25, 0], ["Ga", "4g", 0.25, 0.25, 0.1829], ["Ga", "4g", 0.25, 0.25, 0.3399], ["Ga", "8m", -0.0002, 0.0002, 0.0851], ["Ga", "8m", 0.0502, 0.9498, 0.4263]], "relaxed_in": "r²SCAN", "starting_structure": "a calculated one from the Alexandria database"}, "values": {"plasma_frequency_eV": 3.3, "rms_fermi_velocity_1e5_m_per_s": 6.57, "resistivity_times_mean_free_path_1e-16_ohm_m2": 31.6, "lowest_plasma_frequency_eV": 2.04, "highest_plasma_frequency_eV": 3.78, "resistivity_times_mean_free_path_along_best_axis_1e-16_ohm_m2": 24.3, "resistivity_times_mean_free_path_along_worst_axis_1e-16_ohm_m2": 79.1}, "ground_state": {"method": "r²SCAN", "program": "dft", "energy_above_hull_meV_per_atom": 3, "magnetic_order": "none"}, "notes_on_the_results": {"notes": ["The plasma frequency is 3.78 eV in the ab plane and 2.04 along c, with a root mean square of 3.30. On their own k-mesh, these sums have 0.19 states per eV and atom at the Fermi level.", "The resistivity times λ is 24.3 × 10⁻¹⁶ Ω m² in the ab plane and 79.1 along c, with a harmonic mean of 31.6.", "A check of the slopes at some points suggests that the interpolation makes the plasma frequency about 4% too low."]}, "run_times": {"this_property": ["r²SCAN single point with band energies, 31 runs (30 atoms, 100 k-points): from 17 s (bands at 24 k-points) to 7.8 min (bands at 961 k-points) on 16 vCPUs, summing to 1.7 h.", "BoltzTraP2, band interpolation and Boltzmann transport, 6 runs (30 atoms, 12 bands): from 2 s (24 irreducible k-points) to 18 s (1,632 irreducible k-points) on 4 vCPUs (AMD EPYC), summing to 39 s.", "BoltzTraP2, band interpolation and Boltzmann transport, 2 runs (30 atoms, 12 bands): 78 s (4,301 irreducible k-points) and 11 min (11,532 irreducible k-points) on 32 vCPUs (AMD EPYC).", "Together these used 34 vCPU-hours."]}}